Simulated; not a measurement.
{"formula": "TaCoSn", "space_group": "F-43m", "property": "point defect", "of": {"defect": "interstitial H"}, "method": {"name": "r²SCAN supercell at one k-point, searched from several starting structures in PBEsol, corrected for its size, and set against HSE06's band edges", "program": "VASP 6.6.1, with our DFT code for the band edges and the permittivity, and pydefect 0.10.1 for the correction", "known_error": "Hydrogen's levels were 0.07 eV from measured ones on average in eight semiconductors; formation energies were 0.5 eV off for Schottky and Frenkel pairs, nearly all in halides, and a like calculation of neutral oxygen vacancies was 0.8 eV off."}, "notes": ["Charges from +1 to −1 were calculated, in a supercell of 48 atoms whose images lie 10.3 Å apart. There, at one mean-value k-point, away from Γ, VASP relaxed ten defect structures with PBEsol, and then, with r²SCAN, the best at each charge that the defect held. A relaxation stops, often at its first step in the second functional, once it is predicted to gain under 4 meV more in the first or 8 meV in the second, and that gain is counted. One that runs out of steps may have up to 50 meV left. The size correction (after Kumagai and Oba) uses a static permittivity of 29.", "This method can miss carriers that trap themselves on low-spin Co in its oxides, so it may miss one on Co here, and a shallow level may in truth be deep.", "H₂ is taken as no richer than at 1000 K and 1 bar, and all else is at 0 K.", "Only its likeliest places were calculated, so a lower one may have been missed. Only the nearest neighbours are listed, so longer bonds may be left out. HSE06 may make the gap of a non-magnetic compound of Co far too wide, as it does pyrite's by over 1 eV, so levels may lie nearer one edge or both than is given. The edges' error also passes into the formation energies of charged states, and of those with a shallow or localised carrier.", "The remaining notes are on the crystal's structure and ground state.", "In an intermetallic compound, boride, carbide or silicide of a transition metal, the gap in r²SCAN can be too wide as well as too narrow."], "structure": {"cell": {"a": 5.919}, "sites": [["Ta", "4a", 0, 0, 0], ["Co", "4c", 0.25, 0.25, 0.25], ["Sn", "4b", 0.5, 0.5, 0.5]], "relaxed_in": "r²SCAN", "starting_structure": "a calculated one from the Materials Cloud three-dimensional crystals database, as copied in the data set Massive Atomic Diversity"}, "values": {"host_band_gap_eV": 1.52, "stable_charges": [1, 0], "transition_levels": [{"charges": "+1/0", "above_valence_band_eV": 1.51, "below_conduction_band_eV": 0.02, "kind": "shallow donor"}], "formation_energy_with_fermi_level_at_valence_band_top_eV": {"+1": 0.16, "0": 1.67, "-1": 3.33}, "formation_energy_with_fermi_level_in_mid_gap_eV": 0.92, "growth_for_these_energies": {"favours_the_defect": "most", "chemical_potentials_from_elements_at_0_K_eV": {"H": -0.71}, "in_equilibrium_with": ["H₂ gas at 1000 K and 1 bar"]}}, "ground_state": {"method": "r²SCAN", "program": "our DFT code", "energy_above_hull_meV_per_atom": 0, "magnetic_order": "none"}, "notes_on_the_results": {"notes": ["Aligned by the mean electrostatic potential, HSE06's valence-band top lies 0.41 eV below r²SCAN's, and its conduction-band bottom 0.09 eV below r²SCAN's, whose gap is 1.20 eV with the supercell's settings. These values leave out spin–orbit coupling, which narrows the ground state's gap by 0.02 eV. Unless it is said below, a deep level stays put while those edges move, so its depth changes by that edge's shift.", "The level (+1/0) is shallow: no deeper state of its electron was found by a search that began in PBEsol, and a hydrogen-like model with a calculated band mass of 1.2 free-electron masses binds it by roughly 0.019 eV. No negative state was found to be stable in the gap (though the crossing (+1/−1) lies only 0.06 eV inside the conduction band).", "At a charge of +1, it has 1 Co at 1.54 Å.", "At a charge of −1 it or the atoms near it can rearrange, but the best such structure that was found misses being stable by 0.14 eV where it comes nearest: it has 1 Ta at 1.83 Å."]}, "run_times": {"this_property": ["Our DFT code, r²SCAN single point (3 atoms, 6×6×6 k-mesh): 5 s on 4 vCPUs (Intel Xeon).", "Our DFT code, HSE06 single point with band energies (3 atoms, 7×7×7 k-mesh, bands at 4 k-points): 23 s on 16 vCPUs (Intel Xeon).", "Our DFT code, r²SCAN single point with band energies (3 atoms, 7×7×7 k-mesh, bands at 4 k-points): 5 s on 4 vCPUs (Intel Xeon).", "Our DFT code, r²SCAN DFPT Γ-point phonons, permittivity and Born charges with their ground state (3 atoms, 7×7×7 k-mesh, further k-points of its own for the field's response): 10 s on 4 vCPUs (Intel Xeon).", "pydefect, finite-size charge corrections, 10 runs: 2 to 4 s each on 4 vCPUs (AMD EPYC), summing to 26 s.", "Its runs, timed or not, include those on the perfect crystal, and any on an element, but not those behind its hull of competing phases."]}}